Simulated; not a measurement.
{"formula": "Mn4GeS8", "space_group": "F222", "property": "refractive index and optical absorption", "method": {"name": "r²SCAN by independent particles, moved to HSE06's gap, without excitons, local fields, phonons or spin–orbit coupling", "program": "dft", "known_error": "We have no test on magnets, and in our tests on 54 other crystals with direct gaps over 1.2 eV, it missed the refractive index measured below the gap by 3% on average."}, "notes": ["HSE06 can hold up moments and open a false gap in a compound that is really a metal, as many with one d electron or a mixed valence are.", "The onsets share the error of HSE06's gap. In our tests on 44 magnetic insulators of 3d metals, HSE06 missed the measured gap, mostly an edge of absorption, by 0.7 eV on average, and was usually too wide.", "Coordinates of k are in the reciprocal axes of the conventional cell.", "The remaining notes are on the crystal's structure and ground state.", "r²SCAN can choose the wrong magnetic order, or give one to a crystal that really has none."], "caution": "Some of these results are doubtful; see the notes after them.", "values": {"refractive_index_at_long_wavelengths": 3.01, "electronic_permittivity": 9.07, "refractive_index_at_589_nm": 3.16, "refractive_index_at_589_nm_by_polarisation": {"along a": 3.39, "along b": 3.42, "along c": 2.64}, "birefringence_at_long_wavelengths": 0.372, "birefringence_at_589_nm": 0.781, "abbe_number": null, "onset_of_direct_absorption_at_1_per_μm_eV": 1.12, "onset_above_band_gap_eV": 0.1, "onset_of_direct_absorption_at_10_per_μm_eV": 1.49, "direct_absorption_at_589_nm_per_μm": 12, "efficiency_of_an_ideal_solar_cell_0.5_μm_thick_by_direct_absorption_percent": 28.9}, "structure": {"cell": {"a": 9.42, "b": 9.617, "c": 11.587}, "sites": [["Mn", "16k", 0.1182, 0.1212, 0.4093], ["Ge", "4a", 0, 0, 0], ["S", "16k", 0.1193, 0.1158, 0.6203], ["S", "16k", 0.1301, 0.1302, 0.1239]], "relaxed_in": "r²SCAN", "starting_structure": "a calculated one, made by putting other elements into a structure from the Materials Project or the Crystallography Open Database and relaxing it with the learned potential PET-OMat"}, "ground_state": {"method": "r²SCAN", "program": "dft", "energy_above_hull_meV_per_atom": 67, "magnetic_order": "antiferromagnetic"}, "notes_on_the_results": {"notes": ["Every transition is moved up by 0.76 eV, which makes the least direct gap 1.11 eV, as in HSE06. The band gap in HSE06 is 1.02 eV, and without phonons nothing is absorbed between the two.", "The transition across r²SCAN's least direct gap, at a point near k = (0, 0.93, 0.48), is weak: its Kane energy 2|p|²/m is 0.04 eV, as a mean over polarisations (0.00 along a, 0.02 along b and 0.10 along c). No transition at that point up to 3.0 eV higher has a mean Kane energy of 1 eV.", "Some polarisation reaches 1 per μm at 1.11 eV, and at 1.24 eV all of them do, a spread of 0.13 eV. By axis, it is first reached at 1.24 eV along a, 1.15 eV along b and 1.11 eV along c.", "Up to 8 eV, the mean ε₂, smoothed by 0.1 eV, has peaks of 3.5 at 1.5 eV and 8.6 at 4.6 eV.", "Light of 589 nm lies above the direct gap, so the index there is the real part of a complex one, which we haven't tested and which can change fast with the wavelength. The mean index rises by 0.3102 from 656 to 486 nm, for an Abbe number of 7.0, which doesn't count, since the crystal absorbs at or near those wavelengths.", "Sunlight (AM1.5G) offers 47.1 mA/cm² above the band gap of 1.02 eV, of which a film 500 nm thick on a mirror, with no reflection at its front, absorbs 43.1 by direct transitions. With only the radiative loss of a perfect absorber with that gap, a film's efficiency would be 28.9%. That is as uncertain as the absorption near the edge.", "The shift exceeds the gap that it corrects, so the strength of the absorption near the edge is uncertain. Where that absorption is strong, the index is uncertain too, even at long wavelengths. In a magnet one shift for all transitions is crude, and those within an ion's own shell, which colour many such crystals, are missing. Local fields would lower the index and the absorption most for light polarised perpendicular to its layers. In our tests on four layered semiconductors, that index less the one within the layers was 0.2 to 0.6 too high, so a large birefringence may be half the real one, and a small one many times too small or of the wrong sign.", "The remaining notes are on the crystal's structure and ground state.", "The crystal's relaxation began in space group F-43m with 13 atoms in the primitive cell, and didn't keep that symmetry.", "Against the structure on which the magnetic orders were first compared, the lowest one's relaxation strains the crystal by up to 15.0% and shifts atoms by up to 0.25 Å.", "Calculated moments can open a gap as narrow as this crystal's in one that is really a metal, as r²SCAN's do in TaSe₂, though a real gap may also be wider."]}, "run_times": {"this_property": ["HSE06 single point with band energies (13 atoms, 3×3×3 k-mesh, bands at 6 k-points, spin-polarised): 37 s on 16 vCPUs (AMD EPYC).", "r²SCAN single point with independent-particle optics (13 atoms, 144 k-points, 36-point k-mesh for the optics, 132 bands, k·p interpolation between the k-points, spin-polarised): 50 s on 16 vCPUs (AMD EPYC).", "r²SCAN single point with independent-particle optics (13 atoms, 144 k-points, 1 k-point for the optics, 37 empty bands, spin-polarised): 52 s on 16 vCPUs (AMD EPYC).", "Together these used 37 vCPU-minutes."]}}